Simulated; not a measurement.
{"formula": "Sr6PtAg5", "space_group": "Cmmm", "property": "Bader charges", "method": {"name": "r²SCAN, with Bader's analysis of the density", "program": "our DFT code", "known_error": "In our tests on over 100 crystals, our DFT code's and VASP's mean charges of an element differed by 0.01 e in the median, and by about 0.3 e at most, in perchlorates, where our DFT code's match a calculation with all the electrons."}, "notes": ["A Bader charge is not an oxidation state: in a salt it's usually smaller, and in an alloy it also counts how the atoms share the space.", "Our own script averages the atoms' charges, and gives any maximum of the density on a bond between two like atoms of a non-metal or metalloid to those atoms.", "Electrons between the atoms, as in an electride, count as an atom's unless the density has a maximum there.", "The values leave out spin–orbit coupling."], "values": {"mean_charges_e": {"Sr": 1.3, "Pt": -1.87, "Ag": -1.18}, "mean_basin_volumes_Å3": {"Sr": 20.7, "Pt": 39.0, "Ag": 35.9}}, "structure": {"cell": {"a": 5.421, "b": 16.33, "c": 7.736}, "sites": [["Sr", "4k", 0, 0, 0.2363], ["Sr", "8n", 0, 0.3399, 0.2444], ["Pt", "2b", 0.5, 0, 0], ["Ag", "2c", 0.5, 0, 0.5], ["Ag", "4i", 0, 0.1759, 0], ["Ag", "4j", 0, 0.1684, 0.5]], "relaxed_in": "r²SCAN", "starting_structure": "a calculated one from the Alexandria database"}, "ground_state": {"method": "r²SCAN", "program": "our DFT code", "energy_above_hull_meV_per_atom": 66, "magnetic_order": "none"}, "run_times": {"this_property": ["Our DFT code, r²SCAN single point with Bader charges (12 atoms, 270 k-points): 13 s on 16 vCPUs (Intel Xeon)."]}}